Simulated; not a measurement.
{"formula": "NaCrF4", "space_group": "P2_1/c", "property": "effective masses", "method": {"name": "r²SCAN+U without spin–orbit coupling or phonons, as the bare bands' conductivity masses, averaged over each edge's carriers at 300 K", "program": "The DFT code and BoltzTraP2 26.3.1"}, "notes": ["A carrier's mass is the harmonic mean over directions.", "The distance to the next band is the least at one k-point, among the states within 0.1 eV of the edge.", "The moments are held in their order, which a real crystal may have lost at 300 K. Another order, even of nearly the same energy, can halve or double a heavy mass.", "Values are capped at 50 mₑ. A heavier mass is only rough, and the interpolation's noise can make it far too light.", "These masses can depend strongly on the U, and with the same U two codes differed by a quarter in one of our tests. Real carriers in such a crystal may hop as small polarons, which are left out.", "Coordinates of k are in the reciprocal axes of the conventional cell.", "The remaining notes are on the crystal's structure and ground state.", "In our tests on five chlorides and bromides, the gap in r²SCAN with a U was up to 1.5 eV too narrow. We have tested no fluoride, whose gap may be several eV too narrow.", "r²SCAN+U can choose the wrong magnetic order, or give one to a crystal that really has none."], "caution": "Some of these results are doubtful; see the notes after them.", "structure": {"cell": {"a": 7.785, "b": 5.287, "c": 7.363, "beta": 100.58}, "sites": [["Na", "4e", 0.1404, 0.219, 0.3863], ["Cr", "4e", 0.3316, 0.7408, 0.2011], ["F", "4e", 0.1269, 0.5491, 0.188], ["F", "4e", 0.1966, 0.0225, 0.1226], ["F", "4e", 0.333, 0.6362, 0.95], ["F", "4e", 0.4547, 0.0685, 0.7964]], "relaxed_in": "r²SCAN+U (U = 1 eV on Cr)", "starting_structure": "a measured one from the Crystallography Open Database"}, "values": {"electron_mass_mₑ": 2.5, "electron_masses_by_direction_mₑ": {"along c": 0.86, "along b": 21, "normal to the bc plane": "over 50"}, "electron_density_of_states_mass_mₑ": 7.4, "effective_density_of_conduction_states_at_300_K_per_cm3": 5.1e+20, "conduction_bottom_at": "Γ", "distance_to_the_next_conduction_band_of_its_spin_eV": 0.01, "hole_mass_mₑ": 22, "hole_masses_by_direction_mₑ": {"along b": 7.8, "at 2° from the normal to the bc plane": "over 50", "at 2° from c": "over 50"}, "hole_density_of_states_mass_mₑ": 19, "effective_density_of_valence_states_at_300_K_per_cm3": 2.1e+21, "valence_top_at": "zone-boundary point k = (0.5, 0.5, 0)", "distance_to_the_next_valence_band_of_its_spin_eV": 0.01}, "ground_state": {"method": "r²SCAN+U", "program": "dft", "energy_above_hull_meV_per_atom": 0, "magnetic_order": "antiferromagnetic"}, "notes_on_the_results": {"notes": ["Electrons, whose edge lies at Γ: 0.86 mₑ along c, 21.0 along b and 2700 normal to the bc plane, with a harmonic mean of 2.48. Their density-of-states mass, with all bands and valleys, is 7.42 mₑ. At the edge's own wavevector, the next band of its spin lies 0.20 eV higher. Among the states within 0.1 eV of the edge, that vertical distance falls to about 0.01 eV.", "Holes, whose edge lies at the zone-boundary point k = (0.5, 0.5, 0): 7.75 mₑ along b, 160 at 2° from the normal to the bc plane and 960 at 2° from c, with a harmonic mean of 22.0. Their density-of-states mass, with all bands and valleys, is 19.4 mₑ. At the edge's own wavevector, the next band of its spin lies 0.04 eV lower. Among the states within 0.1 eV of the edge, that vertical distance falls to about 0.01 eV.", "The remaining notes are on the crystal's structure and ground state.", "In rougher runs, whose k-points may differ, another magnetic order has nearly the lowest one's energy, and a gap in r²SCAN+U that is about 0.4 eV narrower."], "on_the_method": {"known_error": "We have no test on magnets or on bands as narrow as its holes', whose masses depend strongly on the functional and the U, and whose real carriers often hop as small polarons."}}, "run_times": {"this_property": ["r²SCAN+U single point with band energies, 6 runs (24 atoms, 128 k-points, spin-polarised): from 27 s (bands at 1 k-point) to 77 s (bands at 303 k-points) on 16 vCPUs (AMD EPYC), summing to 5.4 min.", "BoltzTraP2, band interpolation and Boltzmann transport (24 atoms, 16 bands, 618 irreducible k-points): 12 s on 4 vCPUs (AMD EPYC).", "Together these used 88 vCPU-minutes."]}}